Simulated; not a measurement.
{"formula": "Sc5As4P", "space_group": "I4/m", "property": "relaxed structure and formation energy", "method": {"name": "r²SCAN", "program": "dft", "known_error": "On compounds other than oxides and halides in our tests, it missed measured formation enthalpies by 0.06 eV per atom and volumes by 1.6% on average. Its competing phases and elements may have used one too. Put on one zero, their energies agreed within 0.13 meV per atom in nine of ten, but about one magnetic run in fifty ended in another state."}, "notes": ["A learned potential took the relaxation's first steps, and DFT finished it. No distortion of lower symmetry was looked for, except any that an order of spins or orbitals brings, so the crystal may be unstable against one.", "The hull is built from a list of measured and predicted phases of these elements, in the same method. Most of those were relaxed by a learned potential and then loosely by DFT, which in a few left the potential's cell as it was.", "In our tests the cohesive energies of 22 transition metals missed by 0.4 eV per atom on average, and a compound carries its elements' errors in proportion.", "The states at the Fermi level are averaged over about 0.1 eV.", "A label such as Sc1 counts that element's sites, in the structure's order.", "The formation energy is relative to hcp Sc (ferromagnetic in r²SCAN, unlike the real metal; the moments lower that metal by about 40 meV per Sc atom), black As (not its usual form) and black P (measured enthalpies usually start from red P or else from white P, which lies higher).", "Our list of phases has no other structure of this formula, so none was compared."], "values": {"formation_energy_eV_per_atom": -1.609, "energy_above_hull_meV_per_atom": 4, "cohesive_energy_eV_per_atom": 5.11, "band_gap_eV": 0.0, "states_at_fermi_level_per_eV_per_atom": 0.11, "unenhanced_sommerfeld_coefficient_mJ_per_K2_per_mol_of_atoms": 0.25, "density_g_per_cm3": 4.57, "volume_Å3_per_atom": 20.17, "magnetic_order": "none", "dimensions_of_bonding": 3, "is_polar": false, "nearest_neighbours_Å": {"Sc–P": 2.68, "Sc–As": 2.72}, "neighbours": {"Sc1": "4 As at 2.72 Å and 2 P at 2.72 Å [ScAs₄P₂ octahedron]", "Sc2": "1 P at 2.68 Å and 5 As (2 at 2.72, 2 at 2.73 and 1 at 2.75 Å) [ScPAs₅ octahedron]", "As": "6 Sc (3 at 2.72, 2 at 2.73 and 1 at 2.75 Å)", "P": "6 Sc (4 at 2.68 and 2 at 2.72 Å)"}, "shortest_distances_of_other_pairs_Å": {"Sc–Sc": 3.79}, "lowest_mixture_of_other_formulas": [{"formula": "ScAs", "space_group": "Fm-3m", "share_of_atoms": 0.8, "formation_energy_eV_per_atom": -1.593, "structure_is_from": "the Materials Project"}, {"formula": "ScP", "space_group": "Fm-3m", "share_of_atoms": 0.2, "formation_energy_eV_per_atom": -1.693, "structure_is_from": "the Materials Project"}], "energy_above_that_mixture_meV_per_atom": 4}, "structure": {"cell": {"a": 8.605, "c": 5.447}, "sites": [["Sc", "2a", 0, 0, 0], ["Sc", "8h", 0.2047, 0.4013, 0], ["As", "8h", 0.0987, 0.6997, 0], ["P", "2b", 0, 0, 0.5]], "relaxed_in": "r²SCAN", "before_relaxation": {"source": "a calculated one from the Alexandria database", "space_group": "I4/m", "cell": {"a": 8.62, "c": 5.455}, "sites": [["Sc", "2a", 0, 0, 0], ["Sc", "8h", 0.2056, 0.4014, 0], ["As", "8h", 0.0984, 0.6995, 0], ["P", "2b", 0, 0, 0.5]]}}, "notes_on_the_results": {"notes": ["Through its 4 As and 2 P, Sc1 shares edges with 12 Sc, and corners with 6 Sc (Sc–As/P–Sc 179 to 180°). Through its 5 As and 1 P, Sc2 shares edges with 12 Sc, and corners with 6 Sc (Sc–P/As–Sc 178 to 180°).", "The relaxed crystal is itself among the listed phases, one from Alexandria.", "No lower state came from starting with parallel spins.", "Its electrons could fill whole bands, but these overlap the next by at least 1.15 eV."]}, "run_times": {"relaxation_and_ground_state": ["The learned potential PET-MAD, first guess at the structure, which DFT may not use (10 atoms): 7 s on 4 vCPUs (AMD EPYC).", "r²SCAN single point, 5 runs (10 atoms): from 9 s (160 k-points, light settings) to 18 s (500 k-points) on 4 vCPUs (AMD EPYC), summing to 61 s.", "r²SCAN relaxation (10 atoms, 180 k-points, 4 steps): 8 s on 16 vCPUs (AMD EPYC).", "r²SCAN single point with band energies (10 atoms, 256 k-points, bands at 191 k-points): 11 s on 16 vCPUs (AMD EPYC).", "Together these used 9.6 vCPU-minutes."]}}